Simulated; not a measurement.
{"formula": "Zr2Ni3", "space_group": "Cmce", "property": "Bader charges", "method": {"name": "r²SCAN, with Bader's analysis of the density", "program": "our DFT code", "known_error": "In our tests on over 100 crystals, our DFT code's and VASP's mean charges of an element differed by 0.01 e in the median, and by about 0.3 e at most, in perchlorates, where our DFT code's match a calculation with all the electrons."}, "notes": ["Sites are numbered by element in the order of the structure's list, and are given only where an element's atoms differ by 0.05 e or more.", "A Bader charge is not an oxidation state: in a salt it's usually smaller, and in an alloy it also counts how the atoms share the space.", "Our own script averages the atoms' charges, and gives any maximum of the density on a bond between two like atoms of a non-metal or metalloid to those atoms.", "Electrons between the atoms, as in an electride, count as an atom's unless the density has a maximum there."], "caution": "The crystal's structure or ground state is in some doubt; see the notes after the results.", "structure": {"cell": {"a": 4.95, "b": 8.541, "c": 7.181}, "sites": [["Zr", "8f", 0, 0.1602, 0.4015], ["Ni", "4a", 0, 0, 0], ["Ni", "8e", 0.25, 0.3998, 0.25]], "relaxed_in": "r²SCAN", "starting_structure": "a calculated one from the Alexandria database"}, "values": {"mean_charges_e": {"Zr": 1.44, "Ni": -0.96}, "charges_of_unlike_sites_e": {"Ni1": -0.72, "Ni2": -1.08}, "mean_basin_volumes_Å3": {"Zr": 14.7, "Ni": 15.5}}, "ground_state": {"method": "r²SCAN", "program": "our DFT code", "energy_above_hull_meV_per_atom": 78, "magnetic_order": "none"}, "notes_on_the_results": {"notes": ["The remaining notes are on the crystal's structure and ground state.", "Another structure of this formula, one from Alexandria in space group Fdd2, lies 24 meV per atom below the crystal."]}, "run_times": {"this_property": ["Our DFT code, r²SCAN single point with Bader charges (10 atoms, 600 k-points): 83 s on 4 vCPUs (Intel Xeon)."]}}